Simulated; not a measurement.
{"formula": "CsNiPdF5", "space_group": "Imma", "property": "Bader charges", "method": {"name": "r²SCAN+U (U = 2.4 eV on Ni), with Bader's analysis of the density", "program": "our DFT code", "known_error": "In our tests on over 100 crystals, our DFT code's and VASP's mean charges of an element differed by 0.01 e in the median, and by about 0.3 e at most, in perchlorates, where our DFT code's match a calculation with all the electrons."}, "notes": ["Sites are numbered by element in the order of the structure's list, and are given only where an element's atoms differ by 0.05 e or more.", "A Bader charge is not an oxidation state: in a salt it's usually smaller, and in an alloy it also counts how the atoms share the space.", "Our own script averages the atoms' charges, and gives any maximum of the density on a bond between two like atoms of a non-metal or metalloid to those atoms.", "The remaining notes are on the crystal's structure and ground state.", "In our tests on five chlorides and bromides, the gap in r²SCAN with a U was up to 1.5 eV too narrow. We have tested no fluoride, whose gap may be several eV too narrow.", "r²SCAN+U can choose the wrong magnetic order, or give one to a crystal that really has none."], "structure": {"cell": {"a": 6.464, "b": 7.544, "c": 10.553}, "sites": [["Cs", "4e", 0, 0.25, 0.6179], ["Ni", "4a", 0, 0, 0], ["Pd", "4c", 0.25, 0.25, 0.25], ["F", "4e", 0, 0.25, 0.9308], ["F", "16j", 0.2291, 0.0638, 0.1196]], "relaxed_in": "r²SCAN+U (U = 2.4 eV on Ni)", "starting_structure": "a calculated one from the Materials Project"}, "values": {"mean_charges_e": {"Cs": 0.94, "Ni": 1.51, "Pd": 1.1, "F": -0.71}, "charges_of_unlike_sites_e": {"F1": -0.79, "F2": -0.69}, "mean_basin_volumes_Å3": {"Cs": 34.1, "Ni": 8.8, "Pd": 17.4, "F": 13.7}}, "ground_state": {"method": "r²SCAN+U", "program": "our DFT code", "energy_above_hull_meV_per_atom": 0, "magnetic_order": "antiferromagnetic"}, "run_times": {"this_property": ["Our DFT code, r²SCAN+U single point with Bader charges (16 atoms, 144 k-points, spin-polarised): 35 s on 16 vCPUs (AMD EPYC)."]}}